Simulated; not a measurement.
{"formula": "Tm2Ru2O7", "space_group": "Fd-3m", "property": "lattice thermal conductivity", "of": {"temperature_K": 300}, "method": {"name": "the phonons' Boltzmann equation with three-phonon, four-phonon and isotope scattering but none by spins, and wave-like tunnelling between branches, on forces from r²SCAN", "program": "Our DFT code, phono3py 4.13 and FourPhonon 1.3, with our own scripts for the force constants", "known_error": "In our test of r²SCAN near 300 K on 44 crystals that are bonded in three dimensions, it lay typically 13% above single crystals' measured values and 50% above polycrystals', and one in ten was off by a factor of 2. None of those was a metal or a magnet, or held hydrogen."}, "notes": ["The crystal is taken as perfectly ordered, and any mixing of its elements on one kind of site, as in a solid solution, would usually lower the conductivity, and greatly if their masses differ widely.", "The conductivity is a mean over directions, for the perfect lattice as it is at 0 K, whether or not that survives to this temperature.", "The force constants were fitted to the forces in 18 randomly displaced supercells, without the long-range forces of Born charges, for which the crystal's gap in r²SCAN is too narrow.", "The strongest bonds set the cubic forces' share, which says little of a loosely held atom.", "The carriers' medians are weighted by the heat that each mode carries, and that of the free path needn't be the product of the other two. These medians follow whichever modes still carry the heat, so more scattering can raise them.", "Branches are counted from the lowest at each wavevector.", "The phonons' mesh has 343 wavevectors, and a listed mode's share of the heat is that of all its equivalent wavevectors together. The modes nearest Γ also stand for the longer waves that the mesh misses, so their shares, and those of the lowest frequencies, depend on the mesh.", "Tunnelling between branches is in the conductivity, and is left out of the shares of the heat and of the medians.", "The 4f levels of Tm, which scatter phonons and hold heat in a real crystal, are left out.", "The heat capacity and the diffusivity too are the vibrations' alone.", "Wavevectors q are in the reciprocal axes of the conventional cell.", "Our tests of these vibrations against measurement had no crystal with a partly filled 4f shell in the core.", "The remaining notes are on the crystal's structure and ground state.", "Tm is calculated as trivalent, with its 4f electrons held in the core, so their moment and levels are left out. Its PAW file is pslibrary's, regenerated with an added f projector that was set by agreement with VASP.", "Tm's empty 4f level may really lie below the conduction band, and narrow the gap.", "r²SCAN can choose the wrong magnetic order, or give one to a crystal that really has none."], "caution": "The crystal's structure or ground state is in some doubt; see the notes after the results.", "structure": {"origin_choice": 2, "cell": {"a": 10.048}, "sites": [["Tm", "16c", 0, 0, 0], ["Ru", "16d", 0.5, 0.5, 0.5], ["O", "8a", 0.125, 0.125, 0.125], ["O", "48f", 0.4109, 0.125, 0.125]], "relaxed_in": "r²SCAN", "starting_structure": "a calculated one from the Materials Project"}, "values": {"conductivity_W_per_m_K": 4.4, "isotopically_pure_conductivity_W_per_m_K": 4.4, "conductivity_in_100_nm_grains_W_per_m_K": 2.7, "frequency_below_which_heat_is_carried_in_100_nm_grains_cm-1": {"50%": 60, "90%": 267}, "percent_of_heat_by_the_lowest_three_branches_in_100_nm_grains": 58, "lattice_thermal_diffusivity_mm2_per_s": 1.6, "isochoric_heat_capacity_MJ_per_m3_K": 2.77, "heat_carriers": {"median_free_path_nm": 72, "median_speed_km_per_s": 3.1, "median_lifetime_ps": 23, "percent_of_heat_capacity_that_carries_half_the_heat": 0.24}, "frequency_below_which_heat_is_carried_cm-1": {"50%": 50, "90%": 194}, "percent_of_heat_by_frequency_cm-1": {"0 to 50": 44, "50 to 100": 38, "100 to 150": 3, "150 to 200": 6, "200 to 250": 3, "250 to 300": 1, "over 300": 5}, "percent_of_heat_by_branch": {"1": 25, "2": 28, "3": 22, "4": 0, "5": 0, "6": 3, "7 to 66": 21}, "modes_that_carry_the_most_heat": [{"branch": 3, "at": "q = (1/7, 1/7, 1/7)", "equivalent_wavevectors": 8, "frequency_cm-1": 51, "speed_km_per_s": 5.8, "lifetime_ps": 23, "percent_of_heat": 13.2}, {"branch": 1, "at": "q = (1/7, 1/7, 1/7)", "equivalent_wavevectors": 8, "frequency_cm-1": 28, "speed_km_per_s": 3.2, "lifetime_ps": 64, "percent_of_heat": 11.7}, {"branch": 2, "at": "q = (1/7, 1/7, 1/7)", "equivalent_wavevectors": 8, "frequency_cm-1": 28, "speed_km_per_s": 3.2, "lifetime_ps": 64, "percent_of_heat": 11.7}, {"branch": 3, "at": "q = (2/7, 0, 0)", "equivalent_wavevectors": 6, "frequency_cm-1": 59, "speed_km_per_s": 5.5, "lifetime_ps": 23, "percent_of_heat": 8.7}, {"branch": 2, "at": "q = (2/7, 2/7, 0)", "equivalent_wavevectors": 12, "frequency_cm-1": 44, "speed_km_per_s": 2.8, "lifetime_ps": 31, "percent_of_heat": 4.8}, {"branch": 2, "at": "q = (3/7, 1/7, 1/7)", "equivalent_wavevectors": 24, "frequency_cm-1": 50, "speed_km_per_s": 2.7, "lifetime_ps": 15, "percent_of_heat": 4.1}, {"branch": 1, "at": "q = (3/7, 1/7, 1/7)", "equivalent_wavevectors": 24, "frequency_cm-1": 50, "speed_km_per_s": 2.7, "lifetime_ps": 13, "percent_of_heat": 3.5}, {"branch": 1, "at": "q = (2/7, 2/7, 0)", "equivalent_wavevectors": 12, "frequency_cm-1": 43, "speed_km_per_s": 2.9, "lifetime_ps": 17, "percent_of_heat": 3.0}], "heat_capacity_weighted_anharmonic_linewidth_percent_of_frequency": 3.4, "cubic_forces_at_classical_thermal_displacements_percent_of_harmonic": 14, "four_phonon_percent_of_heat_carrying_phonons_scattering": 8, "tunnelling_percent_of_conductivity": 11}, "ground_state": {"method": "r²SCAN", "program": "our DFT code", "energy_above_hull_meV_per_atom": 0, "magnetic_order_without_4f_moments": "antiferromagnetic", "kind_of_order_is_decided_in_this_method": false}, "notes_on_the_results": {"notes": ["The forces are those of the antiferromagnetic state that was calculated, at 0 K. Its spins then have less symmetry than the crystal, so the fit averages the force constants over their domains, and misses the harmonic forces by 4.4%. Heat that the spins carry is left out, and so is their scattering of phonons. That scattering would lower the lattice's part, above all where the spins are disordered. In our test at 300 K, MnF₂, MnO and MnTe, and NiO and Fe₂O₃ with a U, came out at 0.7 to 1.4 times their measured conductivities, but Cr₂O₃ at 3.4 times.", "The conductivity would be 8% higher without four-phonon scattering, and unchanged in the relaxation-time approximation.", "Our own correction for the longest sound waves, which phono3py's mesh samples poorly, gives 21% of the conductivity.", "The grains' walls are taken to scatter every phonon. The conductivity in grains includes 0.46 W/(m K) of tunnelling, which was calculated again with the walls' scattering added to the modes' widths.", "Tunnelling isn't calculated again for the mean values without four-phonon scattering and with one isotope of each element, but is held at 0.46 W/(m K).", "By the fitted force constants, the lowest optical mode at Γ is 64 cm⁻¹, with 99% of its kinetic energy on Tm; and the lowest mode of the waves that double the cell, at L, is 66 cm⁻¹, moving the atoms mostly across the wavevector, with 100% of its kinetic energy on Tm. A mode can be low because its atoms are heavy, so these shares needn't show which atom is held most loosely.", "A separate calculation of its harmonic spectrum, by frozen waves, found no imaginary mode at its own wavevectors.", "The remaining notes are on the crystal's structure and ground state.", "The magnetic order is undecided, since the states that were compared may fill their orbitals differently.", "In its magnetic order, a distortion shifts atoms by up to 0.02 Å, which is averaged out in the structure that is given.", "Without a U, the gap in r²SCAN of a compound with moments on an open d shell can be several times too narrow.", "The ground state leaves out spin–orbit coupling, which is strong on Ru, and can change or remove the moments, and with them the order and any gap."]}, "run_times": {"this_property": ["Drawing of randomly displaced supercells: 2 s on 4 vCPUs (Intel Xeon).", "Our DFT code, r²SCAN single point, 22 runs (spin-polarised): from 3.3 min (132 atoms, 16 k-points) to 16 min (220 atoms, 20 k-points) on 16 vCPUs, summing to 3.3 h.", "phono3py and FourPhonon, phonon Boltzmann transport with three-phonon scattering and randomly sampled four-phonon processes, after a fit of force constants to given forces (22 atoms, 343 three-phonon q-points): 68 s on 16 vCPUs (Intel Xeon).", "Together these used 53 vCPU-hours."]}}